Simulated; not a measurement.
{"formula": "Na3CoO3", "space_group": "P-1", "property": "refractive index and optical absorption", "method": {"name": "r²SCAN+U by independent particles, moved to HSE06's gap, without excitons, local fields, phonons or spin–orbit coupling", "program": "dft", "known_error": "We have no test on magnets, and in our tests on 54 other crystals with direct gaps over 1.2 eV, it missed the refractive index measured below the gap by 3% on average."}, "notes": ["In a magnet one shift for all transitions is crude, and those within an ion's own shell, which colour many such crystals, are missing.", "The onsets share the error of HSE06's gap. In our tests on 44 magnetic insulators of 3d metals, HSE06 missed the measured gap, mostly an edge of absorption, by 0.7 eV on average, and was usually too wide.", "The remaining notes are on the crystal's structure and ground state.", "In our tests on oxides, the gap in r²SCAN with a U missed measured ones by 0.5 eV on average, and was about as often too wide as too narrow.", "r²SCAN+U can choose the wrong magnetic order, or give one to a crystal that really has none."], "caution": "The crystal's structure or ground state is in some doubt; see the notes after the results.", "structure": {"cell": {"a": 5.69, "b": 5.878, "c": 6.325, "alpha": 64.38, "beta": 89.37, "gamma": 85.55}, "sites": [["Na", "2i", 0.0632, 0.245, 0.2561], ["Na", "2i", 0.357, 0.7293, 0.0201], ["Na", "2i", 0.4385, 0.7315, 0.5549], ["Co", "2i", 0.1404, 0.3086, 0.6905], ["O", "2i", 0.1945, 0.5758, 0.374], ["O", "2i", 0.2421, 0.0292, 0.6554], ["O", "2i", 0.2534, 0.4069, 0.8999]], "relaxed_in": "r²SCAN+U (U = 2.3 eV on Co)", "starting_structure": "a measured one from the Crystallography Open Database"}, "values": {"refractive_index_at_long_wavelengths": 1.75, "electronic_permittivity": 3.07, "refractive_index_at_589_nm": 1.81, "refractive_index_at_589_nm_by_polarisation": {"at 35° from a": 1.68, "at 55° from a": 1.84, "at 30° from b": 1.91}, "birefringence_at_long_wavelengths": 0.19, "birefringence_at_589_nm": 0.226, "abbe_number": 15, "onset_of_direct_absorption_at_1_per_μm_eV": 3.65, "onset_above_band_gap_eV": 0.15, "onset_of_direct_absorption_at_10_per_μm_eV": 3.85, "direct_absorption_at_589_nm_per_μm": 0, "efficiency_of_an_ideal_solar_cell_0.5_μm_thick_by_direct_absorption_percent": 0.8}, "ground_state": {"method": "r²SCAN+U", "program": "dft", "energy_above_hull_meV_per_atom": 0, "magnetic_order": "antiferromagnetic"}, "notes_on_the_results": {"notes": ["Every transition is moved up by 1.28 eV, which makes the least direct gap 3.49 eV, as in HSE06. That is also its band gap.", "The transition across r²SCAN+U's least direct gap is weak: its Kane energy 2|p|²/m is 0.03 eV, as a mean over polarisations. No transition at that point up to 3.0 eV higher has a mean Kane energy of 1 eV.", "Some polarisation reaches 1 per μm at 3.63 eV, and at 3.71 eV all of them do, a spread of 0.09 eV. The first polarisation lies at 43° from a and the last at 40° from a, 83° apart.", "Up to 10 eV, the mean ε₂, smoothed, has 8 peaks, of which the lowest in energy and the most prominent are 2.5 at 4.3 eV, 2.9 at 5.3 eV, 2.5 at 6.0 eV and 2.3 at 7.3 eV.", "The remaining notes are on the crystal's structure and ground state.", "Learned potentials relaxed some other structures of this formula and put them higher, and DFT didn't calculate them, so one may still be lower."]}, "run_times": {"this_property": ["HSE06 single point with band energies (28 atoms, 24 k-points, bands at 5 k-points, spin-polarised): 1.7 min on 16 vCPUs (AMD EPYC).", "r²SCAN+U single point with independent-particle optics, 2 runs (28 atoms, 120 k-points, spin-polarised): 79 s (1 k-point for the optics, 60 empty bands) and 55 min (103 empty bands) on 16 vCPUs (AMD EPYC).", "Together these used 15 vCPU-hours."]}}